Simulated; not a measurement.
{"formula": "C16H20CoN14", "space_group": "P-1", "property": "band gap", "method": {"name": "HSE06, without phonons or spin–orbit coupling", "program": "dft", "known_error": "In our tests on 44 magnetic insulators of 3d metals, HSE06 missed the measured gap, mostly an edge of absorption, by 0.7 eV on average, and was usually too wide."}, "notes": ["The least direct gap is taken within one spin.", "HSE06 can open a false gap in a magnetic chalcogenide, pnictide or intermetallic compound of V, Cr, Fe, Co or Ni that is really a metal, or make a real gap far too wide: in one of our tests three times the measured one.", "Excitations within a partly filled d shell can absorb light far below this gap.", "Coordinates of k are in the reciprocal axes of the conventional cell.", "The remaining notes are on the crystal's structure and ground state.", "r²SCAN+rVV10 can choose the wrong magnetic order, or give one to a crystal that really has none."], "caution": "The crystal's structure or ground state is in some doubt; see the notes after the results.", "structure": {"cell": {"a": 6.529, "b": 8.025, "c": 9.312, "alpha": 68.69, "beta": 81.21, "gamma": 83.96}, "sites": [["Co", "1a", 0, 0, 0], ["C", "2i", 0.0373, 0.1855, 0.6715], ["C", "2i", 0.1425, 0.7251, 0.8381], ["C", "2i", 0.1461, 0.9197, 0.2933], ["C", "2i", 0.2277, 0.6205, 0.0862], ["C", "2i", 0.2963, 0.3766, 0.553], ["C", "2i", 0.298, 0.2966, 0.7313], ["C", "2i", 0.3792, 0.1128, 0.1408], ["C", "2i", 0.4152, 0.0662, 0.3125], ["N", "2i", 0.1082, 0.3054, 0.5347], ["N", "2i", 0.1311, 0.7257, 0.7137], ["N", "2i", 0.1384, 0.1632, 0.7881], ["N", "2i", 0.143, 0.7434, 0.9711], ["N", "2i", 0.2064, 0.0054, 0.1471], ["N", "2i", 0.2528, 0.941, 0.3962], ["N", "2i", 0.2974, 0.5221, 0.1964], ["H", "2i", 0.0594, 0.3249, 0.431], ["H", "2i", 0.2243, 0.876, 0.5136], ["H", "2i", 0.2558, 0.3989, 0.7839], ["H", "2i", 0.2849, 0.5225, 0.5083], ["H", "2i", 0.3367, 0.2553, 0.0865], ["H", "2i", 0.3949, 0.1851, 0.3449], ["H", "2i", 0.4323, 0.333, 0.4885], ["H", "2i", 0.4492, 0.2363, 0.7647], ["H", "2i", 0.4308, 0.9973, 0.6645], ["H", "2i", 0.5168, 0.0806, 0.071]], "relaxed_in": "r²SCAN+rVV10", "starting_structure": "a measured one from the Crystallography Open Database"}, "values": {"band_gap_eV": 3.65, "gap_type": "between opposite spins", "valence_top_at": "zone-boundary point k = (0, 0.5, 0.5)", "conduction_bottom_at": "zone-boundary point k = (0, 0.5, 0)", "least_direct_gap_eV": 3.73, "least_direct_gap_at": "zone-boundary point k = (0, 0.5, 0.5)"}, "ground_state": {"method": "r²SCAN+rVV10", "program": "dft", "energy_above_hull_meV_per_atom": 207, "band_gap_eV": 1.75, "magnetic_order": "ferromagnetic", "kind_of_order_is_decided_in_this_method": false}, "notes_on_the_results": {"notes": ["The valence top is in the minority spin, and the conduction bottom in the other.", "The remaining notes are on the crystal's structure and ground state.", "Its volume ends 6% smaller than in the measured structure from which it began. The calculation leaves out thermal and zero-point expansion.", "The magnetic order is undecided, since the lowest states are too close to rank with confidence.", "With one of its ions in another spin state, the crystal lies lower than in the state to which the values belong."]}, "run_times": {"this_property": ["HSE06 single point with band energies (51 atoms, 24 k-points, bands at 5 k-points, spin-polarised): 2.3 min on 32 vCPUs (Intel Xeon)."]}}